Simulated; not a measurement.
{"step": "CH3O* → HCHO* + H*", "face": "Rh(211)", "about": "Part of a network of reactions for the thermal atomic layer deposition of Rh on itself. The slab was cut from the crystal at rev-vdW-DF2's lattice (a = 3.811 Å), and is 8.4 Å thick, with its lowest 50% of atoms held. It has (111) terraces three atoms wide, between (100) steps. In rev-vdW-DF2's tests of this slab with Cl, CO and an adatom, a finer k-mesh than the energies' moved an energy of adsorption by up to 0.02 eV (1.3%), a wider cell (where the site was the same) by 0.006 eV (0.4%), and more held layers by 0.03 eV (1.7%), where the percentages are of those energies' mean size. The clean slab has no moment in rev-vdW-DF2, but r²SCAN+rVV10 has a magnetic state that is 2 meV an atom lower, which isn't used.", "method": "Plane-wave PAW DFT in our DFT code. rev-vdW-DF2 made the structures and vibrations, from starts that learned potentials proposed, and r²SCAN+rVV10, optB88-vdW and RPBE are single points on those structures. optB88-vdW is close kin to rev-vdW-DF2, so their agreement shows little, and RPBE has no dispersion, so it binds large fragments too weakly. A star marks what is adsorbed. Each fragment is alone in its cell on a clean face, where a film that grows is crowded and rough. Energies are electronic, with no zero-point energy unless they say so. The slab is Rh72, with its lowest 36 atoms held, in a cell of 1.07 nm² by 25 Å, with a dipole correction. Its k-mesh is 2×2 shifted for structures and 3×3 for energies, which are extrapolated from a Gaussian smearing of 0.2 eV. Each energy had a search for lower electronic states. rev-vdW-DF2's also tested for a magnet, and the other methods have spin only where it found one. Wavenumbers are with the slab held still, so by the reduced mass the stretch of a bond to one of its atoms is too low, by up to about half where that atom is much the lighter. Reactants and products are each at their lowest found, and apart, from runs that aren't among those timed here. Atoms count as bonded within 1.22 times the sum of their covalent radii plus 0.1 Å, and hollows of different stacking aren't told apart.", "search": "The learned potential PET-MAD began 18 scans and 40 guesses with the bonds half made, and refined the lowest, which it also tried at 24 other places. Another learned potential climbed from 32 copies of the lowest tops. DFT tried 4 of the lowest paths, and a lower one may exist. Moves between sites and conformers are taken to be faster than the step. One calculator jumped between all these structures, which is the likely cause of any warning on its trajectory's energy.", "known_errors": ["Against 15 barriers of small molecules on Ru, Rh, Ir and NiAl, derived from measurements (three are those of functionals that match molecular beams, one of them RPBE), the mean absolute error was 0.41 eV (46% of the mean size) in rev-vdW-DF2, 0.50 (55%) in r²SCAN+rVV10, 0.35 (39%) in optB88-vdW and 0.16 (18%) in RPBE. On average rev-vdW-DF2 put the 7 from the gas 0.56 eV (77%) too low, the 5 splittings on the surface 0.29 eV (31%) too low and the 3 recombinations 0.28 eV (22%) too high. In rev-vdW-DF2, 29 differences between them of over 0.2 eV (0.87 on average) were 58% off, and 86% had the right sign. So rev-vdW-DF2 missed our pass mark (0.2 eV and 25%, with differences under 50% off and 85% right in sign). RPBE met it. Trends between faces are barely tested. No measured case had a halogen, a precursor or a large ligand, or was on Mo or a silicide.", "A random 162 steps were searched again on PET-MAD alone, about three times as hard and from another seed. In rev-vdW-DF2 its top was over 0.1 eV lower (about 14% of a typical barrier) in 24, and that much higher in 11. Only 10 of the lower ones were converged saddles that lead to the products, and those were at most 0.5 eV lower.", "As a test of the program alone, VASP made r²SCAN+rVV10 single points on the same structures for 1099 steps of smaller fragments without spin. Its barriers differed from our DFT code's by a mean 0.004 eV (0.6% of their mean size), and by at most 0.03."], "outcome": "The top is a saddle that was converged on DFT's forces, with a negative curvature along its mode. DFT relaxations from its two sides gave the structures before and after it. Those could stop at 0.05 eV/Å, so either may be a shelf and no true minimum.", "top_above_the_reactants_eV": {"rev-vdW-DF2": 0.63, "r²SCAN+rVV10": 0.61, "optB88-vdW": 0.74, "RPBE": 0.74, "range": "0.13 eV, 19% of their mean size (0.13 eV without RPBE)"}, "reaction_energy_eV": {"rev-vdW-DF2": -0.07, "r²SCAN+rVV10": -0.11, "optB88-vdW": 0.01, "RPBE": 0.0, "range": "0.12 eV, of values near zero (0.12 eV without RPBE)", "signs": "too near zero to tell"}, "rates": {"about": "By transition-state theory, at kT/h over the highest in free energy of the top and the two sides, with no tunnelling, diffusion or count of equivalent paths. Where two fragments meet, a constant is per site, and is to be multiplied by both coverages. The adsorbate's atoms vibrate harmonically on a rigid slab, with imaginary modes and those under 50 cm⁻¹ raised to that, which understates the entropy of what is loosely bound.", "°C": [200, 300, 400], "forward": {"rev-vdW-DF2_zero_point_change_to_the_top_eV": -0.19, "rev-vdW-DF2_prefactor_over_the_top_at_300_°C_per_s": "2.2e+12", "log10_rate_constant_per_s": {"rev-vdW-DF2": [7.6, 8.5, 9.1], "r²SCAN+rVV10": [7.8, 8.6, 9.2], "optB88-vdW": [6.4, 7.5, 8.2], "RPBE": [6.4, 7.5, 8.2], "range": [1.4, 1.1, 1.0], "range_without_RPBE": [1.4, 1.1, 1.0]}}, "backward": {"rev-vdW-DF2_zero_point_change_to_the_top_eV": -0.01, "rev-vdW-DF2_prefactor_over_the_top_at_300_°C_per_s": "3.8e+12", "log10_rate_constant_per_s": {"rev-vdW-DF2": [5.3, 6.5, 7.5], "r²SCAN+rVV10": [5.0, 6.3, 7.3], "optB88-vdW": [4.8, 6.2, 7.2], "RPBE": [4.8, 6.1, 7.1], "range": [0.5, 0.4, 0.4], "range_without_RPBE": [0.5, 0.3, 0.3]}}}, "in_rev-vdW-DF2": {"apart": {"CH3O*": "O to 2 Rh", "HCHO*": "C to 1 Rh; O to 1 Rh", "H*": "H to 2 Rh"}, "along_the_path": {"before": {"eV_against_the_top_on_the_structures_mesh": -0.17, "parting_C1–H3_Å": 1.17, "bonded": "H to 1 Rh; O to 1 Rh"}, "top": {"eV_against_the_top_on_the_structures_mesh": 0.0, "parting_C1–H3_Å": 1.45, "bonded": "C to 1 Rh; H to 1 Rh; O to 1 Rh"}, "after": {"eV_against_the_top_on_the_structures_mesh": -0.47, "parting_C1–H3_Å": 2.59, "bonded": "C to 1 Rh; H to 2 Rh; O to 1 Rh"}}, "at_the_top": {"bonds_to_the_slab_Å": {"C1–Rh(s)": [2.23], "H3–Rh(s)": [1.74], "O5–Rh(s)": [1.99]}, "own_bonds_Å": {"C1–H2": 1.13, "C1–H4": 1.1, "C1–O5": 1.33}, "bader_charge_e": -0.34, "bader_charges_e": {"C1": 0.54, "H2": 0.04, "H3": -0.01, "H4": 0.07, "O5": -0.98}, "work_function_eV": {"clean": 5.15, "with_it": 5.0}, "d_band_centre_of_the_bonded_atoms_when_clean_eV": -1.6, "largest_move_of_a_slab_atom_Å": 0.06, "wavenumbers_cm-1": "791i 90 187 217 322 406 648 777 1068 1119 1187 1374 1521 2635 2926", "structure_Å": "C1 0.00 0.00 1.83; H2 -1.01 -0.38 2.18; H3 -0.10 0.82 0.63; H4 0.29 0.90 2.39; O5 0.96 -0.91 1.73; Rh(s) -1.33 -0.26 0.05; Rh(s) 0.80 -1.98 0.05"}}, "run_times": ["a search for a fragment's poses with the learned potential PET-MAD (77 atoms): 242 s on 16 vCPUs (Intel Xeon).", "a search for a step's saddles with the learned potential PET-MAD (77 atoms): 1,006 s on 16 vCPUs (Intel Xeon).", "rev-vdW-DF2 search for a saddle and its ends in our DFT code, with the learned potential PET-MAD choosing the steps, 2 runs (77 atoms): 708 to 1,856 s each on 16 vCPUs (AMD EPYC, Intel Xeon).", "rev-vdW-DF2 relaxation of a slab in our DFT code (72 atoms): 34 s on 16 vCPUs (AMD EPYC).", "rev-vdW-DF2 single point on a slab in our DFT code, with a search for lower electronic states, 3 runs (72 to 77 atoms): 25 to 931 s each on 16 vCPUs (AMD EPYC, Intel Xeon).", "r²SCAN+rVV10 single point on a slab in our DFT code, with a search for lower electronic states, 2 runs (72 to 77 atoms): 122 to 145 s each on 16 vCPUs (AMD EPYC).", "optB88-vdW single point on a slab in our DFT code, with a search for lower electronic states, 2 runs (72 to 77 atoms): 38 to 124 s each on 16 vCPUs (AMD EPYC, Intel Xeon).", "RPBE single point on a slab in our DFT code, with a search for lower electronic states, 2 runs (72 to 77 atoms): 29 to 110 s each on 16 vCPUs (AMD EPYC, Intel Xeon).", "searches for saddles and their ends with a learned potential, and not DFT (77 atoms): 29 s on one shared H100.", "rev-vdW-DF2 force constants of an adsorbate by finite differences in our DFT code (77 atoms): 968 s on 16 vCPUs (Intel Xeon)."]}